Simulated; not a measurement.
{"formula": "BaMn2As2", "space_group": "I4/mmm", "property": "dielectric response", "method": {"name": "r²SCAN finite displacements for the vibrations and the Born charges, by forces and Berry phases, and PBEsol+U (U = 3.9 eV on Mn) perturbation theory for the electronic permittivity, at 0 K, in its magnetic order", "program": "dft", "known_error": "In our tests on magnetic insulators, nearly all with a U, PBEsol's electronic permittivity on its own structures was typically 17% above the measured one (17 crystals, whose mean errors ran from 5 to 40%), and in CrN, where it stood in as it does here, both permittivities were about 35% above those of one measured film."}, "notes": ["The indices and the reflectance, at normal incidence, hold well below the gap and above the vibrations, and the polarisability is by Clausius and Mossotti's relation. A single permittivity is a mean over directions, and the single index and the reflectance follow from the mean electronic permittivity. The principal indices are listed lowest first, and the birefringence is their spread.", "Tensors have x along a and y in the plane of a and b, and a Born tensor is that of the atom at its site's listed position, with a row for each direction of the field.", "The listed frequencies are harmonic, at Γ and transverse, with each degenerate set given once. Stability away from Γ wasn't calculated.", "The remaining notes are on the crystal's structure and ground state.", "r²SCAN can choose the wrong magnetic order, or give one to a crystal that really has none."], "caution": "Some of these results are doubtful; see the notes after them.", "structure": {"cell": {"a": 4.162, "c": 13.491}, "sites": [["Ba", "2a", 0, 0, 0], ["Mn", "4d", 0, 0.5, 0.25], ["As", "4e", 0, 0, 0.3593]], "relaxed_in": "r²SCAN", "starting_structure": "a calculated one from the Materials Project"}, "values": {"static_permittivity": 22.4, "electronic_permittivity": 11.9, "ionic_permittivity": 10.5, "refractive_index": 3.45, "principal_refractive_indices": [3.405, 3.468, 3.468], "birefringence": 0.064, "reflectance_below_the_gap": 0.303, "electronic_polarisability_Å3_per_formula_unit": 21.9, "static_permittivity_tensor": [[23.0, 0, 0], [0, 23.0, 0], [0, 0, 21.1]], "electronic_permittivity_tensor": [[12.0, 0, 0], [0, 12.0, 0], [0, 0, 11.6]], "born_charges_e": [{"site": "Ba", "mean": 3.31, "tensor": [[3.03, 0, 0], [0, 3.03, 0], [0, 0, 3.87]]}, {"site": "Mn", "mean": 1.04, "tensor": [[1.45, 0, 0], [0, 1.45, 0], [0, 0, 0.23]]}, {"site": "As", "mean": -2.7, "tensor": [[-2.96, 0, 0], [0, -2.96, 0], [0, 0, -2.16]]}], "infrared_active_frequencies_cm-1": [67, 92, 212, 239], "permittivity_that_each_adds": [5.54, 3.05, 1.8, 0.13], "other_optical_frequencies_cm-1": [113, 162, 179, 221], "highest_polar_longitudinal_frequency_cm-1": 244}, "measured": ["Measured: highest zone-centre phonon 230 cm⁻¹ (tetragonal ThCr2Si2-type, single crystal, 300 K, infrared reflectivity)."], "ground_state": {"method": "r²SCAN", "program": "dft", "energy_above_hull_meV_per_atom": 0, "magnetic_order": "antiferromagnetic"}, "notes_on_the_results": {"notes": ["Perturbation theory here doesn't take r²SCAN with spin, so the electronic permittivity is PBEsol+U's, on the same structure. HSE06 gave no electronic permittivity. The response to a field didn't converge with the k-points of our usual mesh, and no finer one was run. So PBEsol stood in for HSE06, with a U of 3.9 eV on Mn. In our tests PBEsol+U's value was 8 to 34% above HSE06's in seven magnets, and 81% in one with a narrow gap, so it doesn't compare well with another crystal's in HSE06.", "Of the 10.5 that the ions add to the mean permittivity, 5.54 comes from the vibration at 67 cm⁻¹ (kinetic energy 65% Ba, 18% As and 17% Mn), 3.05 from that at 92 cm⁻¹ (65% Ba, 25% As and 10% Mn) and 1.80 from that at 212 cm⁻¹ (55% Mn and 45% As). The polar vibrations' mean frequency, weighted by what each adds and taken over inverse squares, is 81 cm⁻¹.", "The lowest optical vibration's kinetic energy is 65% Ba, 18% As and 17% Mn, and the highest one's 62% Mn and 37% As.", "With so narrow a gap the electronic permittivity can be far off.", "Whether it has a gap depends on its magnetic state, since it is a metal in at least one other that was tried.", "The structure's symmetry forbids piezoelectricity.", "For comparison, the crystal was relaxed again and calculated wholly in PBEsol, with a U of 3.9 eV on Mn. Its volume there is 1.4% larger. That gives a mean electronic permittivity of 12.19 and a static one of 25.4, with the lowest vibration at 63 cm⁻¹. That relaxation, and any run in PBEsol with phonons or Berry phases, count in this record's times, but not in its values.", "The remaining notes are on the crystal's structure and ground state.", "Without a U, the gap in r²SCAN of a compound with moments on an open d shell can be several times too narrow."]}, "run_times": {"this_property": ["r²SCAN finite-difference Γ-point phonons with their ground state (5 atoms, 400 k-points, spin-polarised): 2.4 min on 16 vCPUs (AMD EPYC).", "r²SCAN single point with Berry-phase polarisation, 5 runs (5 atoms, 9×9×9 k-mesh, spin-polarised): 83 s to 2.2 min each on 4 vCPUs (AMD EPYC), summing to 9.8 min.", "r²SCAN single point with Berry-phase polarisation, 3 runs (5 atoms, 9×9×9 k-mesh, spin-polarised): 48 to 73 s each on 16 vCPUs (AMD EPYC), summing to 2.9 min.", "HSE06 single point (5 atoms, 64 k-points, spin-polarised): 15 s on 16 vCPUs (AMD EPYC).", "HSE06 DFPT permittivity and Born charges with their ground state (5 atoms, 64 k-points, spin-polarised): 21 min on 16 vCPUs (AMD EPYC).", "PBEsol+U single point, 6 runs (5 atoms, spin-polarised): from 6 s (75 k-points, light settings) to 14 s (512 k-points) on 4 vCPUs (AMD EPYC), summing to 56 s.", "PBEsol+U single point with band energies, 5 runs (5 atoms, 400 k-points, spin-polarised): from 10 s (bands at 9 k-points) to 23 s (bands at 112 k-points) on 4 vCPUs (AMD EPYC), summing to 77 s.", "PBEsol+U DFPT permittivity and Born charges with their ground state (5 atoms, 400 k-points, 800-point k-mesh for the field's response in a reduced basis, spin-polarised): 2.8 min on 16 vCPUs (Intel Xeon).", "PBEsol+U relaxation (5 atoms, 147 k-points, spin-polarised, 5 steps): 15 s on 4 vCPUs (AMD EPYC).", "PBEsol+U search for the lowest filling of the orbitals (5 atoms, 32 k-points, spin-polarised, light settings): 3 s on 4 vCPUs (AMD EPYC).", "PBEsol+U DFPT Γ-point phonons, permittivity and Born charges with their ground state (5 atoms, 400 k-points, 800-point k-mesh for the field's response in a reduced basis, spin-polarised): 4.4 min on 16 vCPUs (AMD EPYC).", "Together these used 9.7 vCPU-hours."]}}